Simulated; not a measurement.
{"what": "Modifying a surface, as before an etch: added H, on bare β-Si₃N₄(10-10)", "coverage": "2 H atoms in the cell, which is 1.5 per nm², or 1/3 for each (1×1) cell of the unreconstructed face", "series": "The coverage changes, through 2, 4, 6, 8, 12 and 18 in the cell.", "method": "Plane-wave PAW DFT in our DFT code, with a smooth cutoff centred on 570 eV, a Γ-centred 2×2 mesh, a dipole correction, and Gaussian smearing of 0.02 eV, extrapolated to zero. Slabs and gases were relaxed in r²SCAN+rVV10. RPBE, rev-vdW-DF2 and HSE06 are single points on the r²SCAN+rVV10 structures and lattice, and of those only rev-vdW-DF2 has dispersion. The cell keeps the untreated lattice, so a modified layer can be strained. Energies have no zero-point, thermal or spin–orbit terms, and none is a barrier. Each slab's energy had a search for lower electronic states, spin-polarised ones included (a lighter one in HSE06). Each gas is the lowest of a few shapes, in each functional's own lowest spin, which needn't be the measured ground state.", "starting_surface": "H₁₂N₄₈Si₃₆, over 132.4 Å². The slab was cut from the bulk crystal, with six planes of Si. Its lowest layers are held at the bulk's places, and their cut bonds are capped with H. Its top was annealed with the learned potential PET-MAD-S 1.6, and r²SCAN+rVV10 then chose among several forms. This is the cleaved face, on which half of the threefold Si atoms have sunk towards a fourth N. It has states in the gap.", "search": "Basin hopping with short anneals, on the learned potentials PET-MAD-XS and PET-MAD-S (1.6), which have no spin, tried 4,938 structures, with the added atoms on the surface, in its bonds and beneath it. The lowest structures at a neighbouring coverage (after a further search) were also tried here, first on a learned potential. The surface's own atoms could move, but none was added or lost. A structure didn't count if a molecule had come off (but for a hydride that hydrogen bonds hold), if two like added atoms had bonded, if one lay among the held atoms, or if it stood over 6 Å above the starting top. DFT calculated 15 of them and relaxed 9, with PET-MAD-S choosing the optimiser's steps. DFT ranked them without spin, apart from the few that had a search for lower states, and then tried 2 of the others again with spin. The lowest in this cell needn't be the real surface's form, nor one that it can reach.", "known_errors": "This surface's values haven't been checked against measurements. On elemental metals, r²SCAN+rVV10 overbound 14 measured adatoms by a mean 12% of their bonds (0.41 eV), and RPBE erred by 5%. Against nine measured enthalpies of reactions among main-group gases, the bare electronic energies were off by a mean 2% (0.16 eV) in r²SCAN+rVV10, 8% in RPBE, 5% in rev-vdW-DF2 and 2% in HSE06. Against four of tungsten's fluorides, which also lack spin–orbit coupling, r²SCAN+rVV10 overbound by a mean 7% (0.9 eV). Removal energies haven't been checked against measurements, and aren't etch rates. They can jump by several eV between coverages, with how well the hole heals. Of about 1,600 whose remaining atoms another calculation also reached, a fifth were over 10% lower with the rest in its lowest known form. RPBE's removal energies can be far below the others'. In one test each on Si, TiN and HfO₂, relaxing the slabs in RPBE at its own volume raised them by 1, 5 and 19% (up to 0.65 eV), which closed under a fifth of that difference. A second search, twice as hard and from another seed, ended over 0.05 eV a cell above or below the first in 3 of 78 plain overlayers, and in 33 of 76 rebuilt layers. Those 33 differed by a median 3% of the mean reaction energy (0.04 eV), and four by over 10%. On the same structures and one k-point, VASP differed from our DFT code by a mean 0.7% in both 173 reaction energies (0.01 eV) and 100 removal energies (0.03 eV).", "lowest_structure_in_r²SCAN+rVV10": "The added atoms lie on the surface, and break none of its back bonds.", "reaction_energies_eV (negative is downhill)": [{"reaction": "1/2 H₂(g) → H(surface)", "mean_from_the_starting_surface": {"r²SCAN+rVV10": -1.63, "RPBE": -1.44, "rev-vdW-DF2": -1.52, "HSE06": -1.65}, "methods_on_its_sign": "they agree"}, {"reaction": "H(g) → H(surface)", "mean_from_the_starting_surface": {"r²SCAN+rVV10": -3.96, "RPBE": -3.73, "rev-vdW-DF2": -3.95, "HSE06": -3.92}, "methods_on_its_sign": "they agree"}], "the_modified_layer": {"about": "All in r²SCAN+rVV10, as means over each group. For the surface's own atoms, two numbers are the values before and after the modification. Bonds are judged by distance. A back bond joins two of the starting surface's atoms, other than H and terminal groups, and counts as broken once it's 25% longer or another atom has gone into it. ICOHP (more negative for a stronger covalent bond, and not a bond energy) and the bond order ICOBI come from our DFT code's own, still provisional projection, and compare only between bonds of the same elements. Bader's charges are left out where their basins are in doubt. Löwdin's depend on the projection, and show only trends.", "added_atoms": [{"atoms": "1 H, bonded to 1 N", "height_over_those_Å": 0.7, "Bader_charge_e": 0.45, "Löwdin_charge_e": 0.35, "H–N": {"length_Å": 1.019, "ICOHP_eV": -8.61, "ICOBI": 0.81}}, {"atoms": "1 H, bonded to 1 Si", "height_over_those_Å": 1.47, "Bader_charge_e": -0.7, "Löwdin_charge_e": -0.11, "H–Si": {"length_Å": 1.473, "ICOHP_eV": -6.35, "ICOBI": 0.85}}], "lowest_and_highest_added_atom_over_the_starting_top_Å": [0.65, 1.94], "mean_distance_to_the_nearest_like_added_atom_Å": {"H": 4.5}, "the_surface's_atoms": [{"atoms": "1 N, bonded to 1 H of the added atoms", "rise_Å": -0.04, "Bader_charge_e": [-2.28, -2.04], "change_of_Löwdin_charge_e": 0.06, "back_bonds_an_atom": {"before": 2.0, "kept": 2.0}, "kept_back_bonds": {"to": "Si", "length_Å": [1.614, 1.697], "ICOHP_eV": [-10.63, -8.65], "ICOBI": [1.145, 0.85]}}, {"atoms": "1 Si, bonded to 1 H of the added atoms", "rise_Å": 0.54, "Bader_charge_e": [3.12, 3.13], "change_of_Löwdin_charge_e": -0.19, "back_bonds_an_atom": {"before": 3.0, "kept": 3.0}, "kept_back_bonds": {"to": "N", "length_Å": [1.644, 1.731], "ICOHP_eV": [-9.75, -7.84], "ICOBI": [1.032, 0.795]}}], "broken_back_bonds_in_the_cell": 0}, "levels_eV": {"about": "The edges are the highest filled and lowest empty levels on the mesh, from the vacuum over the top face. The whole slab's are often states of its untreated back, so the upper half's take only levels with a third or more of their weight above about the starting slab's middle, and can jump by 1 eV or more as a level crosses that share. They are a thin slab's, which may be surface states, and aren't the bulk's ionisation energy or electron affinity.", "edges": {"r²SCAN+rVV10": {"before": {"whole_slab": [-5.14, -3.24], "upper_half": [-5.14, -3.24]}, "after": {"whole_slab": [-5.09, -2.97], "upper_half": [-5.09, -2.97]}}, "HSE06": {"before": {"whole_slab": [-5.7, -2.94], "upper_half": [-5.7, -2.94]}, "after": {"whole_slab": [-5.64, -2.67], "upper_half": [-5.64, -2.67]}}}, "rise_of_the_vacuum_level_over_the_held_atoms'_potential": {"r²SCAN+rVV10": -0.33, "RPBE": -0.31, "rev-vdW-DF2": -0.32, "HSE06": -0.34}}, "other_structures": {"others_that_r²SCAN+rVV10_relaxed_to_within_0.01_to_0.2_eV_a_cell": 6, "some_with_other_sites_or_bonds (which needn't be the next lowest)": [{"r²SCAN+rVV10_energy_above_this_one_eV_a_cell": 0.05, "added_atoms": "1 H bonded to 1 N; 1 H bonded to 1 Si. Broken bonds of the surface's own: 1."}]}, "structure": {"about": "Relaxed in r²SCAN+rVV10, in Cartesian Å, and without its 36 deepest atoms.", "cell": [[11.558, 0.0, 0.0], [-1.572, 11.451, 0.0], [0.0, 0.0, 26.0]], "added": ["H 5.65 5.32 10.32", "H 9.75 6.67 9.03"], "others": ["Si 5.71 5.44 8.85", "N 4.86 11.01 8.39", "N 4.22 1.52 8.39", "N -0.21 5.37 8.39", "N 2.03 3.48 8.37", "N 7.38 5.15 8.37", "N 7.12 9.09 8.36", "N 0.19 1.35 8.35", "N 0.84 10.84 8.34", "N 9.57 3.22 8.34", "N 5.23 7.01 8.33", "N 9.24 7.22 8.33", "N 2.99 8.94 8.33", "Si 1.38 9.29 8.31", "Si 10.13 1.66 8.26", "Si 7.95 3.61 8.15", "N 0.30 8.08 8.07", "N 4.72 4.30 8.05", "N 9.06 0.45 8.04", "N 6.88 2.37 8.02", "N 2.56 6.24 7.92", "N 9.76 10.09 7.88", "Si 3.69 7.47 7.88", "Si -0.68 11.35 7.80", "Si 5.15 2.65 7.69", "Si 7.34 0.69 7.68", "Si 0.82 6.41 7.67", "Si 3.04 4.54 7.67", "Si 7.99 10.25 7.65", "Si 10.20 8.41 7.63", "Si 6.24 8.12 7.41", "Si 1.17 2.53 7.40", "Si 3.45 0.52 7.39", "Si 3.99 10.11 7.38", "Si 10.58 4.38 7.35", "Si 8.30 6.22 7.32", "N 1.94 1.10 6.48", "N 4.80 8.77 6.45", "N 9.26 5.07 6.39", "N -0.07 3.23 6.37", "N 2.76 10.86 6.36", "N 7.18 7.08 6.35", "N 7.27 0.61 5.92", "N 5.06 2.51 5.92", "N 10.07 8.23 5.92", "N 0.70 6.34 5.92", "N 2.89 4.41 5.91", "N 7.88 10.16 5.90", "Si 6.14 1.52 5.00", "Si 6.75 11.06 5.00", "Si 3.95 3.42 5.00", "Si 8.94 9.15 5.00", "Si -0.43 7.24 5.00", "Si 1.76 5.33 5.00", "Si 2.61 10.73 4.63", "Si 4.80 8.82 4.63", "Si 2.00 1.19 4.63", "Si 6.99 6.91 4.63", "Si 9.18 5.00 4.63", "Si -0.19 3.10 4.63"]}, "second_search": {"method": "A random sample of series was searched again, twice as hard and from another seed, with the same DFT. The rest of this record is the first search's.", "lowest_structure_in_r²SCAN+rVV10": "The added atoms lie on the surface, and break none of its back bonds. These changes count from a shifted, turned or mirrored copy of the starting surface, which is nearer to this structure.", "mean_energy_of 1/2 H₂(g) → H(surface), eV": {"r²SCAN+rVV10": -1.63, "RPBE": -1.44, "rev-vdW-DF2": -1.52}, "rise_of_the_vacuum_level_eV": {"r²SCAN+rVV10": -0.33, "RPBE": -0.31, "rev-vdW-DF2": -0.32}}, "run_times": ["r²SCAN+rVV10 relaxation of the starting surface in our DFT code, with other functionals' single points (96 atoms): 328 s on 16 vCPUs (AMD EPYC).", "r²SCAN+rVV10 relaxations of a gas in our DFT code, with other functionals' single points, 2 runs (1 to 2 atoms): 29 to 164 s each on 8 vCPUs (AMD EPYC).", "relaxations with the treatment undone, on the learned potential PET-MAD-S (1.6): 56 s on 16 vCPUs (AMD EPYC).", "HSE06 single points in our DFT code, from r²SCAN+rVV10's states (96 atoms): 635 s on 32 vCPUs (Intel Xeon).", "basin hopping on the learned potentials PET-MAD-XS and PET-MAD-S (1.6), 5 runs (98 atoms): 1,178 to 2,312 s each on 16 vCPUs (AMD EPYC, Intel Xeon).", "r²SCAN+rVV10 relaxations of a coverage's candidates in our DFT code, with other functionals' single points, 3 runs (98 atoms): 439 to 5,366 s each on 16 vCPUs (AMD EPYC, Intel Xeon, Intel Xeon 6975P-C).", "relaxations with a learned potential, and not DFT (98 atoms): 3 s on one shared H100.", "a look for atoms to remove, on the learned potential PET-MAD-S (1.6): 1 s on 16 vCPUs (AMD EPYC).", "HSE06 single points in our DFT code, from r²SCAN+rVV10's states (98 atoms): 26 s on one H100."]}